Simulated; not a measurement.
{"subject": "Diffusion of Ge in place of Rh, with one Rh vacancy, along the Σ3 (112)[1-10] symmetric tilt boundary of RhAl (CsCl type)", "series": ["Vacancies, alone or with a guest, diffusing along the Σ3 (112)[1-10] symmetric tilt boundary of RhAl (CsCl type), in which the moving element changes", "Diffusion of Ge in place of Rh, with one Rh vacancy, along grain boundaries of RhAl (CsCl type), in which the boundary changes"], "method": "Plane-wave PAW r²SCAN, at a cutoff of 450 eV, with no spin–orbit coupling, zero-point energy, tunnelling or entropy. The periodic cell has 192 sites and one defect, 9.9 Å from its images. Its size is fixed, as are the atoms at its second boundary, 14.8 Å away. The perfect crystal's cell has 128 sites, and meshes that are about as dense. A learned potential proposed the defect's forms and the hops between them, some of several atoms at once, within about 4.5 Å of the boundary. An optimiser of ours then relaxed on r²SCAN's forces the forms that might be lowest, and the forms and saddles of the lowest routes, aiming at 0.03 eV/Å, on 4 k-points and with a Gaussian smearing of 0.25 eV. Those runs had no spin. It passed by those of the host's hops that the potential, corrected by the case's DFT results, put about 0.3 eV or more under their route's top. Hops in which atoms pass from site to site in a ring round the cell, or that take an antisite about half its width from the rest of the defect, were left out. Each relaxed hop was traced from end to end, in steps that move no atom by more than about 1 Å, so a short one may have no points but its ends and its top. No frequencies were calculated. Each energy is a single point on 22 k-points, with a search for lower electronic states, extrapolated from a smearing of 0.15 eV. There the program solves a few k-points and interpolates to the rest, and the search's trials take a coarser mesh. The other methods are such single points on r²SCAN's deciding structures, on 22 k-points, scaled to their own volume of RhAl: PBEsol (360 eV, lengths × 0.9977) and RPBE (360 eV, lengths × 1.0142). Lengths, charges and moments are r²SCAN's. A route is a chain of hops that carries Ge on without end, at least partly along the named direction, and its migration barrier is its highest point over that defect's lowest form. A guest and its vacancy or extra atom travel together, within about half the cell's width, so routes on which they part are left out. Of the host's atoms only Rh was sent from site to site, so forms and routes with antisites weren't sought, though any that turned up count. They could raise or lower the barrier. Each migration barrier counts from the lowest state in its own cell, so where the boundary binds the mover it can have a higher one than the crystal and still carry more.", "known_errors": "In random cases without a gap, a second search, twice as hard and on another potential, changed the easiest direction's value by 0.03 eV on average (2% of the mean value), and by over 0.1 eV in 4 of 32, and the other direction's by 0.02 eV on average (1% of the mean value), and by over 0.1 eV in 3 of 32. In tests, mostly of metals' grain boundaries, a new search in a cell of about twice the area changed the easiest direction's value by 0.15 eV on average (8% of the mean value), and by over 0.1 eV in 7 of 12, and the other direction's by 0.13 eV on average (6% of the mean value), and by over 0.1 eV in 3 of 11. One ordered boundary or interface at 0 K isn't a real one, which is more disordered and has many routes. ", "lab_check": "Too few measurements could be compared to pass or fail our migration barriers in conducting compounds. The mean error of r²SCAN was 1.56 eV for 3 loosely measured activation energies of guests in films of TiN (205% of their size, with all of ours too high). Such measurements disagree widely, and a film may have open gaps between its grains.", "clean_boundary": {"method": "r²SCAN", "crystal": "CsCl type", "sigma": 3, "disorientation_deg": 60.0, "energy_J_m2": 0.646, "excess_volume_A": 0.18, "work_of_separation_J_m2": 3.93, "roomiest_hole_radius_A": 1.9, "roomiest_hole_radius_in_the_bulk_A": 1.67, "repeat_in_coincidence_cells": 1, "found_by": "A search of 1,212 trials on interatomic potentials, ranked by the learned PET-MAD, varied the grains' slide, the boundary's number of atoms and its repeat, at the crystal's composition. r²SCAN relaxed the lowest candidates, and this is the lowest of those that ended soundly, or the simplest that ties with it."}, "doubts": ["Some of these results are doubtful; see the notes after them."], "in_the_perfect_crystal": [{"defect": "Ge in place of Rh, with one Rh vacancy", "searched": {"PET-MAD": {"starts": 20, "forms": 4, "paths": 13}, "r²SCAN": {"forms": 4, "paths": 2}}, "forms": [{"form": "A", "Ge": {"neighbours_A": {"Al": [2.63, 2.63, 2.63, 2.63, 2.65, 2.65, 2.65, 2.66], "Rh": [2.87, 2.97, 2.97, 2.97, 2.97]}, "next_atom_beyond_those_A": 4.2, "Voronoi_volume_A3": 14.1, "from_the_nearest_Rh_site_A": 0.01, "Bader_charge_e": -1.37}, "emptiest_Rh_site_before_it_was_emptied": {"neighbours_A": {"Al": [2.58, 2.58, 2.58, 2.58, 2.58, 2.58, 2.58, 2.58], "Rh": [2.98, 2.98, 2.98, 2.98, 2.98, 2.98]}, "next_atom_beyond_those_A": 4.21, "Voronoi_volume_A3": 13.2}, "nearest_atom_to_that_site_now_A": 2.48, "Ge_to_that_A": 2.99, "over_the_lowest_form_eV": {"r²SCAN": 0.0}}, {"form": "B", "Ge": {"neighbours_A": {"Al": [2.59, 2.59, 2.59, 2.66, 2.69, 2.7, 2.7, 2.82], "Rh": [2.75, 2.76, 2.76, 3.23, 3.23, 3.24]}, "next_atom_beyond_those_A": 3.97, "Voronoi_volume_A3": 14.0, "from_the_nearest_Rh_site_A": 0.32, "Bader_charge_e": -1.01}, "emptiest_Rh_site_before_it_was_emptied": {"neighbours_A": {"Al": [2.58, 2.58, 2.58, 2.58, 2.58, 2.58, 2.58, 2.58], "Rh": [2.98, 2.98, 2.98, 2.98, 2.98, 2.98]}, "next_atom_beyond_those_A": 4.21, "Voronoi_volume_A3": 13.2}, "nearest_atom_to_that_site_now_A": 2.19, "Ge_to_that_A": 4.84, "over_the_lowest_form_eV": {"r²SCAN": 0.05}}, {"form": "C", "Ge": {"neighbours_A": {"Al": [2.59, 2.59, 2.64, 2.64, 2.64, 2.64, 2.71, 2.71], "Rh": [2.83, 2.84, 2.96, 2.97, 3.15, 3.16]}, "next_atom_beyond_those_A": 4.13, "Voronoi_volume_A3": 13.9, "from_the_nearest_Rh_site_A": 0.17, "Bader_charge_e": -1.05}, "emptiest_Rh_site_before_it_was_emptied": {"neighbours_A": {"Al": [2.58, 2.58, 2.58, 2.58, 2.58, 2.58, 2.58, 2.58], "Rh": [2.98, 2.98, 2.98, 2.98, 2.98, 2.98]}, "next_atom_beyond_those_A": 4.21, "Voronoi_volume_A3": 13.2}, "nearest_atom_to_that_site_now_A": 2.41, "Ge_to_that_A": 4.04, "over_the_lowest_form_eV": {"r²SCAN": 0.11}}], "main_hops": [{"hop": 1, "between_forms": ["A", "A"], "atoms_that_move_A": [["Ge", 2.99]], "Ge_at_the_top": {"neighbours_A": {"Al": [2.36, 2.36, 2.37, 2.37]}, "next_atom_beyond_those_A": 3.33, "Voronoi_volume_A3": 17.4, "Bader_charge_e": -1.32}, "top_over_its_two_ends_eV": {"r²SCAN": [2.01, 2.01]}, "top_over_the_lowest_form_eV": {"r²SCAN": 2.01}}, {"hop": 2, "between_forms": ["A", "C"], "atoms_that_move_A": [["Rh", 3.02]], "Rh_at_the_top": {"neighbours_A": {"Al": [2.31, 2.31, 2.34, 2.34]}, "next_atom_beyond_those_A": 3.3, "Voronoi_volume_A3": 16.9, "Bader_charge_e": -1.75}, "top_over_its_two_ends_eV": {"r²SCAN": [3.48, 3.38]}, "top_over_the_lowest_form_eV": {"r²SCAN": 3.48}}], "lowest_route_in_any_direction": {"hops_in_a_repeat": 5, "repeat_A": 2.98, "highest_hop": 2, "migration_barrier_eV": {"r²SCAN": 3.48, "PBEsol": 3.39, "RPBE": 3.03}}}], "at_the_boundary": [{"defect": "Ge in place of Rh, with one Rh vacancy", "searched": {"PET-MAD": {"starts": 76, "forms": 85, "paths": 354}, "r²SCAN": {"forms": 15, "paths": 12, "further_tops_looked_at": 4}}, "forms": [{"form": "A", "Ge": {"height_A": 0.01, "neighbours_A": {"Al": [2.56, 2.57, 2.73, 2.73, 3.07, 3.07, 3.23, 3.24, 3.24, 3.24], "Rh": [2.58, 2.58]}, "next_atom_beyond_those_A": 3.78, "Voronoi_volume_A3": 17.2, "from_the_nearest_Rh_site_A": 1.39, "Bader_charge_e": -0.86}, "emptiest_Rh_site_before_it_was_emptied": {"height_A": 1.37, "neighbours_A": {"Al": [2.5, 2.53, 2.53, 2.56, 2.6, 2.66, 2.66], "Rh": [2.75, 2.95, 2.95, 2.97, 3.03, 3.03]}, "next_atom_beyond_those_A": 3.73, "Voronoi_volume_A3": 13.7}, "nearest_atom_to_that_site_now_A": 1.4, "Ge_to_that_A": 1.4, "over_the_lowest_form_eV": {"r²SCAN": 0.0}}, {"form": "B", "Ge": {"height_A": 1.26, "neighbours_A": {"Rh": [2.5, 2.74, 2.74, 3.16], "Al": [2.62, 2.68, 2.68, 2.72, 2.72, 2.9, 2.94]}, "next_atom_beyond_those_A": 3.23, "Voronoi_volume_A3": 15.0, "from_the_nearest_Rh_site_A": 0.31, "Bader_charge_e": -0.66}, "emptiest_Rh_site_before_it_was_emptied": {"height_A": 1.37, "neighbours_A": {"Al": [2.5, 2.53, 2.53, 2.56, 2.6, 2.66, 2.66], "Rh": [2.75, 2.95, 2.95, 2.97, 3.03, 3.03]}, "next_atom_beyond_those_A": 3.73, "Voronoi_volume_A3": 13.7}, "nearest_atom_to_that_site_now_A": 1.93, "Ge_to_that_A": 4.87, "over_the_lowest_form_eV": {"r²SCAN": 0.07}}, {"form": "C", "Ge": {"height_A": 1.27, "neighbours_A": {"Rh": [2.47, 2.5, 2.5, 2.71, 2.72], "Al": [2.65, 2.7, 2.7]}, "next_atom_beyond_those_A": 3.06, "Voronoi_volume_A3": 15.8, "from_the_nearest_Rh_site_A": 2.0, "Bader_charge_e": -0.1}, "antisites": ["Al on Rh, 5.2 Å from the empty site", "Ge on Al, 2.6 Å from the empty site"], "element_of_the_empty_site": "Rh", "emptiest_Rh_site_before_it_was_emptied": {"height_A": 1.37, "neighbours_A": {"Al": [2.5, 2.53, 2.53, 2.56, 2.6, 2.66, 2.66], "Rh": [2.75, 2.95, 2.95, 2.97, 3.03, 3.03]}, "next_atom_beyond_those_A": 3.73, "Voronoi_volume_A3": 13.7}, "nearest_atom_to_that_site_now_A": 0.2, "Ge_to_that_A": 3.17, "host_atoms_well_off_their_sites": 1, "over_the_lowest_form_eV": {"r²SCAN": 0.13}}, {"form": "D", "Ge": {"height_A": 1.24, "neighbours_A": {"Rh": [2.49, 2.87, 2.98, 2.99, 3.0, 3.15], "Al": [2.66, 2.66, 2.68, 2.69, 2.7, 2.71, 2.75]}, "next_atom_beyond_those_A": 3.57, "Voronoi_volume_A3": 14.5, "from_the_nearest_Rh_site_A": 0.16, "Bader_charge_e": -0.8}, "emptiest_Rh_site_before_it_was_emptied": {"height_A": 1.37, "neighbours_A": {"Al": [2.5, 2.53, 2.53, 2.56, 2.6, 2.66, 2.66], "Rh": [2.75, 2.95, 2.95, 2.97, 3.03, 3.03]}, "next_atom_beyond_those_A": 3.73, "Voronoi_volume_A3": 13.7}, "nearest_atom_to_that_site_now_A": 2.37, "Ge_to_that_A": 4.16, "over_the_lowest_form_eV": {"r²SCAN": 0.31}}, {"form": "E", "Ge": {"height_A": 1.41, "neighbours_A": {"Rh": [2.44, 2.51, 2.59, 2.64, 2.79], "Al": [2.64, 2.73, 2.8, 2.83, 2.89]}, "next_atom_beyond_those_A": 3.16, "Voronoi_volume_A3": 15.2, "from_the_nearest_Rh_site_A": 2.29, "Bader_charge_e": -0.18}, "antisites": ["Al on Rh, 4.2 Å from the empty site", "Ge on Al, 2.6 Å from the empty site"], "element_of_the_empty_site": "Rh", "emptiest_Rh_site_before_it_was_emptied": {"height_A": 1.37, "neighbours_A": {"Al": [2.5, 2.53, 2.53, 2.56, 2.6, 2.66, 2.66], "Rh": [2.75, 2.95, 2.95, 2.97, 3.03, 3.03]}, "next_atom_beyond_those_A": 3.73, "Voronoi_volume_A3": 13.7}, "nearest_atom_to_that_site_now_A": 0.22, "Ge_to_that_A": 2.75, "host_atoms_well_off_their_sites": 1, "over_the_lowest_form_eV": {"r²SCAN": 0.53}}, {"form": "F", "Ge": {"height_A": 1.65, "neighbours_A": {"Rh": [2.51, 2.51, 2.65, 2.77, 2.78], "Al": [2.54, 2.75, 2.76, 2.82, 2.88]}, "next_atom_beyond_those_A": 3.31, "Voronoi_volume_A3": 15.6, "from_the_nearest_Rh_site_A": 2.22, "Bader_charge_e": -0.6}, "antisites": ["Al on Rh, 3.0 Å from the empty site", "Ge on Al, 2.6 Å from the empty site"], "element_of_the_empty_site": "Rh", "emptiest_Rh_site_before_it_was_emptied": {"height_A": 1.37, "neighbours_A": {"Al": [2.5, 2.53, 2.53, 2.56, 2.6, 2.66, 2.66], "Rh": [2.75, 2.95, 2.95, 2.97, 3.03, 3.03]}, "next_atom_beyond_those_A": 3.73, "Voronoi_volume_A3": 13.7}, "nearest_atom_to_that_site_now_A": 0.23, "Ge_to_that_A": 2.41, "host_atoms_well_off_their_sites": 1, "over_the_lowest_form_eV": {"r²SCAN": 0.62}}, {"form": "G", "Ge": {"height_A": 1.19, "neighbours_A": {"Rh": [2.49, 2.86, 2.91, 3.05, 3.11], "Al": [2.68, 2.69, 2.69, 2.71, 2.71, 2.71, 2.72]}, "next_atom_beyond_those_A": 3.56, "Voronoi_volume_A3": 15.0, "from_the_nearest_Rh_site_A": 0.2, "Bader_charge_e": -0.94}, "emptiest_Rh_site_before_it_was_emptied": {"height_A": 0.0, "neighbours_A": {"Al": [2.57, 2.59, 2.62, 2.62, 2.64, 2.64, 2.64, 2.64], "Rh": [3.03, 3.03, 3.03, 3.03, 3.05, 3.05]}, "next_atom_beyond_those_A": 4.21, "Voronoi_volume_A3": 14.0}, "nearest_atom_to_that_site_now_A": 2.54, "Ge_to_that_A": 2.99, "over_the_lowest_form_eV": {"r²SCAN": 1.17}}, {"form": "H", "Ge": {"height_A": 1.14, "neighbours_A": {"Rh": [2.4, 2.5, 2.59, 2.6, 2.72], "Al": [2.6, 2.61, 2.66, 2.86, 2.87, 2.9, 3.15]}, "next_atom_beyond_those_A": 3.52, "Voronoi_volume_A3": 13.4, "from_the_nearest_Rh_site_A": 0.64, "Bader_charge_e": -0.35}, "emptiest_Rh_site_before_it_was_emptied": {"height_A": 1.37, "neighbours_A": {"Al": [2.5, 2.53, 2.53, 2.56, 2.6, 2.66, 2.66], "Rh": [2.75, 2.95, 2.95, 2.97, 3.03, 3.03]}, "next_atom_beyond_those_A": 3.73, "Voronoi_volume_A3": 13.7}, "nearest_atom_to_that_site_now_A": 0.96, "Ge_to_that_A": 4.57, "host_atoms_well_off_their_sites": 2, "over_the_lowest_form_eV": {"r²SCAN": 1.35}}, {"form": "I", "Ge": {"height_A": 2.38, "neighbours_A": {"Rh": [2.42, 2.74, 2.96, 3.0, 3.06, 3.08], "Al": [2.6, 2.65, 2.65, 2.66, 2.67, 2.72, 2.72]}, "next_atom_beyond_those_A": 3.62, "Voronoi_volume_A3": 13.9, "from_the_nearest_Rh_site_A": 0.16, "Bader_charge_e": -0.82}, "emptiest_Rh_site_before_it_was_emptied": {"height_A": 1.37, "neighbours_A": {"Al": [2.5, 2.53, 2.53, 2.56, 2.6, 2.66, 2.66], "Rh": [2.75, 2.95, 2.95, 2.97, 3.03, 3.03]}, "next_atom_beyond_those_A": 3.73, "Voronoi_volume_A3": 13.7}, "nearest_atom_to_that_site_now_A": 0.95, "Ge_to_that_A": 4.2, "host_atoms_well_off_their_sites": 2, "over_the_lowest_form_eV": {"r²SCAN": 1.74}}], "main_hops": [{"hop": 1, "between_forms": ["G", "A"], "atoms_that_move_A": [["Rh", 3.01], ["Ge", 1.25]], "Ge_at_the_top": {"height_A": 1.31, "neighbours_A": {"Rh": [2.39, 2.72, 2.84, 3.05], "Al": [2.61, 2.63, 2.69, 2.7, 2.74, 2.76, 2.8]}, "next_atom_beyond_those_A": 3.19, "Voronoi_volume_A3": 14.6, "Bader_charge_e": -0.87}, "top_over_its_two_ends_eV": {"r²SCAN": [1.92, 3.09]}, "top_over_the_lowest_form_eV": {"r²SCAN": 3.09}}, {"hop": 2, "between_forms": ["G", "D"], "atoms_that_move_A": [["Rh", 3.09]], "Rh_at_the_top": {"height_A": 0.71, "neighbours_A": {"Al": [2.27, 2.34, 2.48, 2.6], "Rh": [2.67]}, "next_atom_beyond_those_A": 3.15, "Voronoi_volume_A3": 17.3, "Bader_charge_e": -1.77}, "top_over_its_two_ends_eV": {"r²SCAN": [2.12, 2.98]}, "top_over_the_lowest_form_eV": {"r²SCAN": 3.29}}, {"hop": 3, "between_forms": ["I", "H"], "atoms_that_move_A": [["Ge", 3.4]], "Ge_at_the_top": {"height_A": 1.68, "neighbours_A": {"Al": [2.26, 2.33, 2.53], "Rh": [2.28, 2.67, 2.77]}, "next_atom_beyond_those_A": 3.28, "Voronoi_volume_A3": 16.0, "Bader_charge_e": -0.95}, "top_over_its_two_ends_eV": {"r²SCAN": [1.71, 2.1]}, "top_over_the_lowest_form_eV": {"r²SCAN": 3.45}}, {"hop": 4, "between_forms": ["one that isn't listed", "one that isn't listed"], "atoms_that_move_A": [["Rh", 3.03]], "Rh_at_the_top": {"height_A": 3.23, "neighbours_A": {"Al": [2.29, 2.31, 2.35, 2.36]}, "next_atom_beyond_those_A": 3.19, "Voronoi_volume_A3": 17.0, "Bader_charge_e": -1.76}, "top_over_the_lowest_form_eV": {"r²SCAN": 3.81}}, {"hop": 5, "between_forms": ["E", "F"], "atoms_that_move_A": [["Rh", 3.02]], "Rh_at_the_top": {"height_A": 2.54, "neighbours_A": {"Ge": [2.28], "Al": [2.29, 2.46, 2.61, 2.66]}, "next_atom_beyond_those_A": 2.98, "Voronoi_volume_A3": 16.8, "Bader_charge_e": -1.72}, "top_over_its_two_ends_eV": {"r²SCAN": [3.37, 3.28]}, "top_over_the_lowest_form_eV": {"r²SCAN": 3.9}}], "lowest_route_along_[1-10]": {"hops_in_a_repeat": 7, "repeat_A": {"[1-10]": 4.21, "[11-1]": 0.0}, "highest_hop": 2, "migration_barrier_eV": {"r²SCAN": 3.29, "PBEsol": 3.25, "RPBE": 2.91}}, "lowest_route_along_[11-1]": {"hops_in_a_repeat": 13, "repeat_A": {"[1-10]": 0.0, "[11-1]": 5.16}, "highest_hop": 5, "migration_barrier_eV": {"r²SCAN": 3.9, "PBEsol": 3.9, "RPBE": 3.56}}}], "result": {"in the perfect crystal": {"migration_barrier_eV": {"r²SCAN": 3.48, "PBEsol": 3.39, "RPBE": 3.03}}, "along [1-10]": {"migration_barrier_eV": {"r²SCAN": 3.29, "PBEsol": 3.25, "RPBE": 2.91}}, "along [11-1]": {"migration_barrier_eV": {"r²SCAN": 3.9, "PBEsol": 3.9, "RPBE": 3.56}}, "segregation_energy_eV_negative_if_bound": {"r²SCAN": -1.68, "PBEsol": -1.64, "RPBE": -1.51}, "easiest_top_over_the_lowest_state_in_the_perfect_crystal_eV": {"r²SCAN": 1.61, "PBEsol": 1.61, "RPBE": 1.39}, "easiest_direction_less_the_perfect_crystal_eV": {"r²SCAN": -0.19, "PBEsol": -0.14, "RPBE": -0.12}, "agreement": "The methods agree on the sign. In r²SCAN, PBEsol and RPBE the migration barrier is lower along the boundary. They span 0.07 eV, or 37% of the largest.", "with_the_segregation_energy_counted": {"about": "That difference plus the segregation energy is the change in the activation energy of the flux that this defect carries, while it's dilute and in equilibrium with the perfect crystal. A strongly bound one soon fills its sites, and then gains less. Another defect may carry more.", "easiest_direction_less_the_perfect_crystal_eV": {"r²SCAN": -1.87, "PBEsol": -1.78, "RPBE": -1.63}, "agreement": "The methods agree on the sign. In r²SCAN, PBEsol and RPBE that flux has a lower activation energy along the boundary. They span 0.24 eV, or 13% of the largest."}, "log10_rates": {"about": "The common logarithm of (kT/h) exp(−E/kT), per second, with that migration barrier as E. The prefactor is assumed, and entropies and correlation are left out, so it may be off by a few powers of ten. It's for a defect that is already there.", "at_100_C": {"easiest direction": {"r²SCAN": -31.5, "PBEsol": -31.0, "RPBE": -26.4, "spread": 5.1}, "perfect crystal": {"r²SCAN": -34.1, "PBEsol": -32.9, "RPBE": -28.0, "spread": 6.1}}, "at_400_C": {"easiest direction": {"r²SCAN": -11.5, "PBEsol": -11.2, "RPBE": -8.6, "spread": 2.9}, "perfect crystal": {"r²SCAN": -12.9, "PBEsol": -12.2, "RPBE": -9.5, "spread": 3.4}}}}, "structures": {"of": "Ge in place of Rh, with one Rh vacancy, at the boundary, relaxed in r²SCAN", "cell_A": [[8.4246, 5.159, 0.0], [-8.4246, 5.159, 0.0], [0.0, 0.0, 29.5467]], "boundary_at_z_A": 14.77, "symbols": "Al Al Al Al Al Al Al Al Al Al Al Al Rh Rh Rh Rh Rh Rh Rh Rh Rh Rh Rh Rh Al Al Al Al Al Al Al Al Al Al Al Al Al Al Al Al Al Al Al Al Al Al Al Al Al Al Al Al Al Al Al Al Al Al Al Al Al Al Al Al Al Al Al Al Al Al Al Al Al Al Al Al Al Al Al Al Al Al Al Al Al Al Al Al Al Al Al Al Al Al Al Al Al Al Al Al Al Al Al Al Al Al Al Al Rh Rh Rh Rh Rh Rh Rh Rh Rh Rh Rh Rh Rh Rh Rh Rh Rh Rh Rh Rh Rh Rh Rh Rh Rh Rh Rh Rh Rh Rh Rh Rh Rh Rh Rh Rh Rh Rh Rh Rh Rh Rh Rh Rh Rh Rh Rh Rh Rh Rh Rh Rh Rh Rh Rh Rh Rh Rh Rh Rh Rh Rh Rh Rh Rh Rh Rh Rh Rh Rh Rh Rh Rh Rh Rh Rh Rh Rh Rh Rh Rh Rh Ge", "lowest_form_A": [[-2.11, 5.2, 0.0], [-4.21, 6.93, 1.34], [-4.21, 6.93, 28.21], [2.11, 0.04, 0.0], [0.0, 1.77, 1.34], [0.0, 1.77, 28.21], [2.11, 5.2, 0.0], [0.0, 6.93, 1.34], [0.0, 6.93, 28.21], [6.32, 5.2, 0.0], [4.21, 6.93, 1.34], [4.21, 6.93, 28.21], [-2.11, 7.79, 0.0], [-4.21, 9.49, 1.37], [-4.21, 9.49, 28.17], [2.11, 2.63, 0.0], [0.0, 4.33, 1.37], [0.0, 4.33, 28.17], [2.11, 7.79, 0.0], [0.0, 9.49, 1.37], [0.0, 9.49, 28.17], [6.32, 7.79, 0.0], [4.21, 9.49, 1.37], [4.21, 9.49, 28.17], [-2.1, 8.62, 2.48], [-4.21, 5.18, 3.73], [-2.1, 6.88, 4.95], [-4.21, 8.61, 6.18], [-2.11, 5.16, 7.4], [-4.21, 6.87, 8.61], [-2.11, 8.59, 9.83], [-4.21, 10.32, 11.04], [-2.16, 6.83, 12.32], [-4.2, 8.61, 13.41], [-2.08, 10.29, 14.77], [-4.2, 8.61, 16.14], [-2.16, 6.83, 17.22], [-4.21, 10.32, 18.5], [-2.11, 8.59, 19.72], [-4.21, 6.87, 20.94], [-2.11, 5.16, 22.15], [-4.21, 8.61, 23.37], [-2.1, 6.88, 24.6], [-4.21, 5.18, 25.82], [-2.1, 8.62, 27.06], [2.11, 3.46, 2.48], [0.0, 0.02, 3.73], [2.11, 1.73, 4.95], [0.0, 3.45, 6.18], [2.12, 0.0, 7.4], [0.02, 1.71, 8.6], [2.12, 3.43, 9.83], [0.01, 5.14, 11.04], [2.18, 1.67, 12.32], [0.01, 3.39, 13.42], [2.1, 5.13, 14.77], [0.01, 3.39, 16.13], [2.18, 1.67, 17.22], [0.01, 5.14, 18.51], [2.12, 3.43, 19.72], [0.02, 1.71, 20.94], [2.12, 0.0, 22.15], [0.0, 3.45, 23.37], [2.11, 1.73, 24.6], [0.0, 0.02, 25.82], [2.11, 3.46, 27.06], [2.11, 8.62, 2.48], [0.0, 5.18, 3.73], [2.11, 6.89, 4.95], [0.0, 8.6, 6.18], [2.11, 5.16, 7.39], [-0.0, 6.87, 8.6], [2.1, 8.59, 9.83], [0.01, 10.3, 11.04], [2.12, 6.86, 12.28], [0.01, 8.55, 13.42], [1.95, 10.22, 14.77], [0.01, 8.55, 16.13], [2.12, 6.87, 17.26], [0.01, 10.3, 18.51], [2.1, 8.59, 19.71], [-0.0, 6.87, 20.94], [2.11, 5.16, 22.16], [0.0, 8.61, 23.37], [2.11, 6.89, 24.6], [0.0, 5.18, 25.82], [2.11, 8.62, 27.06], [6.32, 8.62, 2.48], [4.21, 5.18, 3.73], [6.32, 6.89, 4.95], [4.22, 8.61, 6.18], [6.32, 5.16, 7.39], [4.22, 6.88, 8.6], [6.33, 8.59, 9.83], [4.22, 10.34, 11.14], [6.32, 6.86, 12.28], [4.22, 8.64, 13.43], [6.5, 10.22, 14.77], [4.22, 8.64, 16.11], [6.32, 6.86, 17.26], [4.22, 10.34, 18.4], [6.33, 8.59, 19.71], [4.22, 6.88, 20.94], [6.32, 5.16, 22.16], [4.22, 8.61, 23.36], [6.32, 6.89, 24.6], [4.22, 5.18, 25.82], [6.32, 8.62, 27.06], [-2.11, 6.05, 2.51], [-4.21, 7.75, 3.78], [-2.1, 9.47, 4.96], [-4.21, 6.02, 6.18], [-2.1, 7.74, 7.39], [-4.21, 9.47, 8.59], [-2.12, 6.0, 9.83], [-4.2, 7.74, 11.01], [-2.1, 9.43, 12.26], [-2.07, 7.7, 14.77], [-2.1, 9.43, 17.28], [-4.2, 7.74, 18.54], [-2.12, 6.0, 19.72], [-4.21, 9.47, 20.96], [-2.1, 7.74, 22.16], [-4.21, 6.02, 23.37], [-2.1, 9.47, 24.59], [-4.21, 7.75, 25.77], [-2.11, 6.05, 27.04], [2.11, 0.9, 2.51], [0.0, 2.59, 3.78], [2.11, 4.31, 4.96], [0.0, 0.86, 6.18], [2.11, 2.58, 7.39], [0.01, 4.3, 8.6], [2.13, 0.84, 9.83], [0.03, 2.55, 10.99], [2.11, 4.26, 12.26], [0.0, 0.85, 13.38], [2.09, 2.54, 14.77], [0.0, 0.85, 16.16], [2.11, 4.27, 17.28], [0.03, 2.55, 18.56], [2.13, 0.84, 19.72], [0.01, 4.3, 20.95], [2.11, 2.58, 22.16], [0.0, 0.86, 23.37], [2.11, 4.31, 24.59], [0.0, 2.59, 25.77], [2.11, 0.9, 27.04], [2.11, 6.05, 2.51], [0.0, 7.75, 3.78], [2.11, 9.47, 4.96], [0.0, 6.02, 6.18], [2.11, 7.74, 7.39], [0.0, 9.46, 8.6], [2.11, 6.01, 9.82], [-0.02, 7.71, 10.98], [2.1, 9.42, 12.24], [0.02, 6.01, 13.38], [2.16, 7.71, 14.77], [0.01, 6.01, 16.16], [2.1, 9.42, 17.3], [-0.02, 7.71, 18.56], [2.11, 6.01, 19.73], [0.0, 9.46, 20.95], [2.11, 7.74, 22.16], [0.0, 6.02, 23.37], [2.11, 9.47, 24.59], [0.0, 7.75, 25.77], [2.11, 6.05, 27.04], [6.32, 6.05, 2.51], [4.21, 7.75, 3.78], [6.32, 9.47, 4.96], [4.22, 6.03, 6.17], [6.33, 7.74, 7.39], [4.22, 9.46, 8.6], [6.32, 6.01, 9.82], [4.22, 7.75, 11.01], [6.34, 9.42, 12.24], [4.22, 6.01, 13.4], [6.29, 7.71, 14.77], [4.22, 6.01, 16.14], [6.34, 9.42, 17.3], [4.22, 7.75, 18.54], [6.32, 6.01, 19.73], [4.22, 9.46, 20.94], [6.33, 7.74, 22.16], [4.22, 6.03, 23.37], [6.32, 9.47, 24.59], [4.21, 7.75, 25.77], [6.32, 6.05, 27.04], [-4.2, 6.25, 14.78]], "top_of_the_easiest_route_A": [[-2.11, 5.2, 0.0], [-4.21, 6.93, 1.34], [-4.21, 6.93, 28.21], [2.11, 0.04, 0.0], [0.0, 1.77, 1.34], [0.0, 1.77, 28.21], [2.11, 5.2, 0.0], [0.0, 6.93, 1.34], [0.0, 6.93, 28.21], [6.32, 5.2, 0.0], [4.21, 6.93, 1.34], [4.21, 6.93, 28.21], [-2.11, 7.79, 0.0], [-4.21, 9.49, 1.37], [-4.21, 9.49, 28.17], [2.11, 2.63, 0.0], [0.0, 4.33, 1.37], [0.0, 4.33, 28.17], [2.11, 7.79, 0.0], [0.0, 9.49, 1.37], [0.0, 9.49, 28.17], [6.32, 7.79, 0.0], [4.21, 9.49, 1.37], [4.21, 9.49, 28.17], [-2.1, 8.63, 2.48], [-4.21, 5.19, 3.72], [-2.1, 6.9, 4.94], [-4.21, 8.63, 6.17], [-2.1, 5.18, 7.36], [-4.2, 6.9, 8.56], [-2.08, 8.64, 9.81], [-4.19, 10.33, 11.03], [-2.18, 6.9, 12.07], [-4.24, 8.58, 13.36], [-2.07, 10.18, 14.78], [-4.23, 8.55, 16.15], [-2.07, 6.84, 17.13], [-4.2, 10.26, 18.52], [-2.1, 8.55, 19.72], [-4.21, 6.84, 20.94], [-2.1, 5.14, 22.16], [-4.21, 8.58, 23.38], [-2.1, 6.87, 24.6], [-4.21, 5.17, 25.82], [-2.11, 8.61, 27.07], [2.11, 3.47, 2.48], [0.0, 0.03, 3.72], [2.11, 1.74, 4.94], [0.0, 3.47, 6.18], [2.11, 0.03, 7.38], [0.01, 1.75, 8.6], [2.1, 3.48, 9.8], [-0.01, 5.22, 11.14], [2.11, 1.76, 12.25], [0.01, 3.54, 13.44], [2.1, 5.13, 14.77], [0.03, 3.29, 16.13], [2.1, 1.65, 17.26], [0.01, 5.1, 18.54], [2.12, 3.39, 19.73], [0.0, 1.68, 20.96], [2.11, -0.02, 22.17], [0.0, 3.43, 23.38], [2.11, 1.71, 24.61], [0.0, 0.01, 25.82], [2.11, 3.45, 27.07], [2.11, 8.63, 2.48], [0.0, 5.19, 3.73], [2.11, 6.9, 4.94], [0.01, 8.63, 6.17], [2.11, 5.19, 7.39], [0.02, 6.91, 8.61], [2.12, 8.62, 9.84], [0.02, 10.37, 11.04], [2.03, 6.84, 12.37], [0.21, 8.87, 13.36], [2.03, 10.27, 14.88], [-0.04, 8.43, 16.06], [2.12, 6.81, 17.26], [-0.01, 10.25, 18.51], [2.1, 8.55, 19.72], [-0.0, 6.84, 20.94], [2.11, 5.13, 22.17], [0.0, 8.58, 23.38], [2.11, 6.87, 24.6], [0.0, 5.17, 25.82], [2.11, 8.61, 27.07], [6.32, 8.62, 2.48], [4.22, 5.19, 3.72], [6.32, 6.9, 4.94], [4.22, 8.62, 6.16], [6.33, 5.19, 7.38], [4.21, 6.9, 8.6], [6.32, 8.62, 9.85], [4.25, 10.33, 10.96], [6.33, 6.87, 12.29], [4.24, 8.38, 13.45], [6.41, 10.14, 14.93], [4.22, 8.52, 16.13], [6.32, 6.81, 17.28], [4.2, 10.26, 18.5], [6.32, 8.56, 19.74], [4.21, 6.84, 20.96], [6.32, 5.14, 22.17], [4.21, 8.59, 23.38], [6.32, 6.87, 24.61], [4.21, 5.16, 25.82], [6.32, 8.61, 27.07], [-2.1, 6.06, 2.51], [-4.21, 7.76, 3.77], [-2.1, 9.49, 4.95], [-4.21, 6.04, 6.16], [-2.09, 7.77, 7.38], [-4.21, 9.51, 8.57], [-2.09, 6.02, 9.78], [-4.22, 7.76, 10.92], [-2.08, 9.42, 12.31], [-4.22, 5.96, 16.1], [-2.11, 9.37, 17.3], [-4.19, 7.66, 18.53], [-2.1, 5.97, 19.73], [-4.21, 9.42, 20.95], [-2.1, 7.71, 22.16], [-4.21, 6.0, 23.37], [-2.1, 9.45, 24.6], [-4.21, 7.74, 25.77], [-2.11, 6.05, 27.04], [2.11, 0.9, 2.51], [0.0, 2.61, 3.77], [2.11, 4.33, 4.95], [0.0, 0.89, 6.17], [2.11, 2.61, 7.38], [0.0, 4.34, 8.6], [2.12, 0.88, 9.81], [-0.01, 2.64, 11.0], [2.1, 4.28, 12.23], [0.05, 0.96, 13.38], [2.14, 2.57, 14.78], [-0.03, 0.75, 16.16], [2.13, 4.21, 17.34], [-0.0, 2.52, 18.56], [2.11, 0.81, 19.73], [0.01, 4.26, 20.96], [2.11, 2.55, 22.17], [0.0, 0.84, 23.38], [2.11, 4.29, 24.6], [0.0, 2.58, 25.78], [2.11, 0.89, 27.04], [2.11, 6.06, 2.51], [0.0, 7.76, 3.77], [2.11, 9.49, 4.95], [0.01, 6.05, 6.18], [2.11, 7.76, 7.39], [0.01, 9.5, 8.6], [2.1, 6.04, 9.85], [0.03, 7.78, 11.04], [2.27, 9.53, 12.3], [-0.96, 7.05, 14.06], [2.16, 7.69, 14.79], [0.09, 5.81, 16.19], [2.09, 9.38, 17.3], [-0.01, 7.68, 18.54], [2.11, 5.98, 19.75], [0.0, 9.43, 20.96], [2.11, 7.71, 22.17], [0.0, 6.0, 23.37], [2.11, 9.45, 24.6], [0.0, 7.74, 25.77], [2.11, 6.05, 27.04], [6.32, 6.06, 2.51], [4.21, 7.76, 3.77], [6.32, 9.49, 4.95], [4.22, 6.05, 6.16], [6.32, 7.76, 7.38], [4.22, 9.47, 8.57], [6.33, 6.04, 9.82], [4.23, 7.75, 11.0], [6.28, 9.5, 12.36], [4.21, 5.93, 13.4], [6.34, 7.63, 14.79], [4.24, 5.95, 16.16], [6.31, 9.39, 17.32], [4.21, 7.69, 18.56], [6.32, 5.98, 19.76], [4.21, 9.43, 20.96], [6.32, 7.72, 22.18], [4.21, 6.0, 23.38], [6.32, 9.46, 24.6], [4.21, 7.74, 25.77], [6.32, 6.05, 27.04], [-4.13, 5.93, 13.6]]}, "notes_on_the_results": {"doubts": ["For Ge in place of Rh, with one Rh vacancy, at the boundary: its route along [1-10] passes a form with an atom on another element's site, and such routes weren't sought systematically.", "For Ge in place of Rh, with one Rh vacancy, at the boundary: its route along [11-1] passes a form with an atom on another element's site, and such routes weren't sought systematically."]}, "run_times": ["search for forms and paths on the learned potential PET-MAD (191 atoms): 6,088 s on 16 vCPUs (AMD EPYC 9755).", "r²SCAN relaxations of forms, paths and saddles in the DFT code, 10 runs (191 atoms): 11 to 115 s each on one H100.", "force constants on the learned potential PET-MAD, from which DFT's optimiser starts, 9 runs (191 atoms): 60 to 456 s each on 8 vCPUs (AMD EPYC 9755).", "search for forms and paths on the learned potential PET-MAD, 9 runs (127 to 191 atoms): 1 to 364 s each on 8 vCPUs (AMD EPYC 9755).", "r²SCAN single point, with a search for lower electronic states, in the DFT code, 19 runs (127 to 191 atoms): 30 to 52 s each on one H100.", "PBEsol stresses of the perfect crystal, for its lattice, in the DFT code (2 atoms): 10 s on 16 vCPUs (AMD EPYC).", "PBEsol single point, with a search for lower electronic states, in the DFT code, 6 runs (127 to 191 atoms): 18 to 26 s each on one H100.", "RPBE stresses of the perfect crystal, for its lattice, in the DFT code (2 atoms): 8 s on 16 vCPUs (AMD EPYC).", "RPBE single point, with a search for lower electronic states, in the DFT code, 6 runs (127 to 191 atoms): 18 to 24 s each on one H100.", "r²SCAN single point, with a search for lower electronic states, in the DFT code, 2 runs (128 to 192 atoms): 207 to 923 s each on 16 vCPUs (AMD EPYC).", "PBEsol single point, with a search for lower electronic states, in the DFT code, 2 runs (128 to 192 atoms): 87 to 437 s each on 16 vCPUs (AMD EPYC).", "RPBE single point, with a search for lower electronic states, in the DFT code, 2 runs (128 to 192 atoms): 80 to 378 s each on 16 vCPUs (AMD EPYC).", "r²SCAN relaxations of forms, paths and saddles in the DFT code, 5 runs (127 atoms): 341 to 796 s each on 8 vCPUs (AMD EPYC 9755)."]}